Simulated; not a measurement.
{"formula": "Y2AlS", "space_group": "Cmcm", "property": "relaxed structure and formation energy", "method": {"name": "r²SCAN", "program": "dft", "known_error": "On compounds other than oxides and halides in our tests, it missed measured formation enthalpies by 0.06 eV per atom and volumes by 1.6% on average. Its competing phases and elements may have used any of our builds. Put on one zero, their energies agreed within 0.13 meV per atom in nine of ten, but about one magnetic run in fifty ended in another state."}, "notes": ["A learned potential took the relaxation's first steps, and DFT finished it. No distortion of lower symmetry was looked for, except any that an order of spins or orbitals brings, so the crystal may be unstable against one.", "The hull is built from a list of measured and predicted phases of these elements, in the same method. Most of those were relaxed by a learned potential and then loosely by DFT, which in a few left the potential's cell as it was.", "In our tests the cohesive energies of 22 transition metals missed by 0.4 eV per atom on average, and a compound carries its elements' errors in proportion.", "The states at the Fermi level are averaged over about 0.1 eV.", "A label such as Y1 counts that element's sites, in the structure's order.", "The formation energy is relative to hcp Y (ferromagnetic in r²SCAN, unlike the real metal; the moments lower that metal by about 40 meV per Y atom), fcc Al and orthorhombic S₈.", "Our list of phases has no other structure of this formula, so none was compared."], "values": {"formation_energy_eV_per_atom": -1.381, "energy_above_hull_meV_per_atom": 2, "cohesive_energy_eV_per_atom": 5.08, "band_gap_eV": 0.0, "states_at_fermi_level_per_eV_per_atom": 0.51, "unenhanced_sommerfeld_coefficient_mJ_per_K2_per_mol_of_atoms": 1.19, "density_g_per_cm3": 4.26, "volume_Å3_per_atom": 23.1, "magnetic_order": "none", "dimensions_of_bonding": 3, "is_polar": false, "nearest_neighbours_Å": {"Al–Al": 2.65, "Y–S": 2.71}, "neighbours": {"Y1": "1 S at 2.71 Å and 6 Al (4 at 2.98 and 2 at 3.17 Å)", "Y2": "5 S (1 at 2.72 and 4 at 2.89 Å) and 1 Al at 3.26 Å", "Al": "2 Al at 2.65 Å (102° apart) and 7 Y (4 at 2.98, 2 at 3.17 and 1 at 3.26 Å)", "S": "6 Y (1 at 2.71, 1 at 2.72 and 4 at 2.89 Å) [SY₆ octahedron, angles 86 to 94°]"}, "shortest_distances_of_other_pairs_Å": {"Y–Y": 3.8}, "lowest_mixture_of_other_formulas": [{"formula": "Y6AlS4", "space_group": "Cmcm", "share_of_atoms": 0.688, "formation_energy_eV_per_atom": -1.766, "structure_is_from": "Alexandria"}, {"formula": "YAl2", "space_group": "Fd-3m", "share_of_atoms": 0.188, "formation_energy_eV_per_atom": -0.581, "structure_is_from": "the Materials Project"}, {"formula": "YAl", "space_group": "Pbcm", "share_of_atoms": 0.125, "formation_energy_eV_per_atom": -0.479, "structure_is_by_analogy": true}], "energy_above_that_mixture_meV_per_atom": 2}, "structure": {"cell": {"a": 4.033, "b": 22.274, "c": 4.114}, "sites": [["Y", "4c", 0, 0.0723, 0.25], ["Y", "4c", 0, 0.3161, 0.25], ["Al", "4c", 0, 0.4623, 0.25], ["S", "4c", 0, 0.194, 0.25]], "relaxed_in": "r²SCAN", "before_relaxation": {"source": "a calculated one from the Alexandria database", "space_group": "Cmcm", "cell": {"a": 3.986, "b": 22.399, "c": 4.148}, "sites": [["Y", "4c", 0, 0.0731, 0.25], ["Y", "4c", 0, 0.3154, 0.25], ["Al", "4c", 0, 0.4624, 0.25], ["S", "4c", 0, 0.1939, 0.25]]}}, "notes_on_the_results": {"notes": ["Through its 1 S, Y1 shares corners with 5 Y (Y–S–Y 86 to 180°). Through its 5 S, Y2 shares edges with 8 Y, and corners with 9 Y (Y–S–Y 86 to 180°). That count leaves out Al.", "The relaxed crystal is itself among the listed phases, one from Alexandria.", "No lower state came from starting with parallel or opposed spins."]}, "run_times": {"relaxation_and_ground_state": ["The learned potential PET-MAD, first guess at the structure, which DFT may not use (8 atoms): 11 s on 4 vCPUs (AMD EPYC).", "r²SCAN single point, 10 runs (8 atoms): from 11 s (243 k-points, light settings) to 33 s (243 k-points, spin-polarised, light settings) on 4 vCPUs (AMD EPYC), summing to 3.1 min.", "r²SCAN single point, 4 runs (16 atoms, spin-polarised, light settings): from 10 s (135 k-points) to 23 s (144 k-points) on 16 vCPUs (AMD EPYC), summing to 60 s.", "r²SCAN relaxation (8 atoms, 243 k-points, 9 steps): 12 s on 16 vCPUs (AMD EPYC).", "r²SCAN single point with band energies (8 atoms, 240 k-points, bands at 254 k-points): 11 s on 16 vCPUs (AMD EPYC).", "Together these used 35 vCPU-minutes."]}}